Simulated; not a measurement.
{"property": "adsorption energy", "adsorbate": "WCl5", "adsorbate_name": "tungsten pentachloride", "adsorbate_formula": "Cl5W", "surface": "bare bixbyite Y₂O₃(111)", "series": ["Adsorption of compounds of W on bare bixbyite Y₂O₃(111), changing the ligands", "Adsorption of the compounds MCl5 on bare bixbyite Y₂O₃(111), changing the central atom M", "Adsorption of WCl5 on bare oxides, changing the oxide", "Adsorption of WCl5 on bixbyite Y₂O₃(111), changing how the surface is ended"], "definition": "The energy of the slab with one adsorbate, less those of the relaxed clean slab and the free adsorbate, so that a negative one means binding. It has no zero-point, thermal or spin–orbit term.", "method": "Plane-wave PAW DFT, with a dipole correction and Gaussian smearing of 0.01 eV, extrapolated to none. r²SCAN+rVV10 relaxed the slabs at a cutoff of 570 eV with the Γ point. rev-vdW-DF2, RPBE-D3, HSE06-D3 and ωB97M-V are self-consistent single points on those structures, at 510 eV (570 for ωB97M-V). D3 is the dftd3 library's, with zero damping for RPBE and Becke–Johnson damping for HSE06. The free adsorbate is in a box, at Γ. The DFT code's cutoffs are the middle of a smooth edge, and its single points have its search for lower electronic states. Its runs with the adsorbate are spin-polarised, with the total moment held.", "slab": "The slab was cut from the bulk crystal, with 3 trilayers, of which the lowest is held. Its back is bare and relaxed. Its cell has 72 O and 48 Y, and one adsorbate on one side, which is 0.52 per nm².", "search": "The learned potential PET-MAD with D3 and another learned potential proposed poses from 208 starts and 48 further moves. DFT took a few steps in 10 trials, and went on to relax 4. The search was for the whole molecule, and didn't look for its reactions, whose products may lie much lower. Starts were put in contact, so a barrier may lie between the gas and a structure here.", "known_errors": "Against 25 measured energies of small molecules on bare MgO, TiO₂ and ZnO, r²SCAN+rVV10 passed our check. It missed them by 0.12 eV on average (20% of their mean), always binding too strongly, and changes between like cases by 0.08 eV (23%). The other methods' errors in the energies were 9% in rev-vdW-DF2, 17% in RPBE-D3, 24% in HSE06-D3 and 19% in ωB97M-V. None of those adsorbates had Cl or W, so this case counts as unchecked. In 76 adsorptions of molecules on silicon and, less often, its oxide and nitride, mostly weak ones, the mean differences from our values corrected to CCSD(T) were 8% (0.05 eV) for r²SCAN+rVV10, 10% for rev-vdW-DF2, 12% for ωB97M-V, 15% for RPBE-D3 and 17% for HSE06-D3. In 70 random cases, two searches that were at least as thorough as this one differed by over 0.05 eV in five (by up to 1.2 eV, or about 50%), and in a sixth only one of them found a minimum with the molecule whole. So a lower structure is missed in a few per cent or more. In 25 cases, 1.3 to 2 times the area moved the energy by 0.02 eV on average (1%), and 0.19 at most. In 27 cases on nine crystalline faces, a slab half as thick again moved it by 0.01 eV on average (1%) and 0.08 at most, but on rutile TiO₂(110) the thickness moved it by up to 0.3 eV (12%).", "adsorption_energy_eV": {"r²SCAN+rVV10": -4.41, "rev-vdW-DF2": -3.92, "RPBE-D3": -3.77, "HSE06-D3": -4.69, "ωB97M-V": -4.6}, "agreement": "The 5 functionals agree on the sign. They span 0.92 eV, or 21% of r²SCAN+rVV10's value.", "log10_of_the_desorption_rate_per_s": {"about": "Only an estimate, which takes the binding energy for the barrier. Its prefactor of 1e16 per second is assumed, and could be off by two or three powers of ten. Each 0.1 eV of error in the energy is about another, and r²SCAN+rVV10 mostly binds too strongly, so the true rate is probably higher, and may lie outside the range. A reaction may come first.", "150 °C": {"r²SCAN+rVV10": -37, "range_over_the_functionals": [-40, -29]}, "300 °C": {"r²SCAN+rVV10": -23, "range_over_the_functionals": [-25, -17]}}, "in_r²SCAN+rVV10": {"geometry": {"about": "A bond here is a distance within 0.4 Å of the sum of two covalent radii, or 0.3 Å with H.", "binding": "Its W is bonded to 1 O of the surface; 2 of its Cl are each bonded to 2 Y of the surface; 1 of its Cl is bonded to 1 Y of the surface.", "bonds_to_the_surface": {"adsorbate W (which had bonds to 5 Cl) to surface O (which had bonds to 3 Y)": {"ang": [1.82], "bond_index_ICOBI": [1.23]}, "adsorbate Cl (which had bonds to 1 W) to surface Y (which had bonds to 5 O)": {"ang": [2.88, 2.92, 3.11, 3.19, 3.28], "bond_index_ICOBI": [0.27, 0.27, 0.17, 0.17, 0.12]}}, "height_of_its_lowest_Cl_over_the_outermost_O_ang": 1.05, "its_most_changed_bonds_free_and_adsorbed_ang": {"W–Cl": [[2.225, 2.584], [2.31, 2.443], [2.309, 2.405], [2.234, 2.298]]}, "largest_move_in_the_slab_but_for_H_ang": {"O": 0.59}, "shortest_distance_to_its_periodic_images_ang": 10.59}, "parts_of_the_energy_eV": {"straining_the_slab": 1.93, "straining_the_adsorbate": 1.8, "joining_the_two_in_those_shapes": -8.14}, "rVV10's_term_within_the_whole_eV": -0.56, "bader_charges_e": {"net_on_the_adsorbate's_atoms": -0.55, "at_its_closest_bonds_before_and_after": {"adsorbate W (which had bonds to 5 Cl)": [2.25, 2.41], "surface O (which had bonds to 3 Y)": [-1.46, -1.19], "adsorbate Cl (which had bonds to 1 W)": [-0.42, -0.71], "surface Y (which had bonds to 5 O)": [2.17, 2.17]}}, "dipole_of_the_free_adsorbate_debye": 0.58, "shift_of_the_vacuum_level_on_adsorption_eV": 0.68, "moments_muB": {"free_adsorbate": 1.0, "clean_slab": 0.0, "slab_with_the_adsorbate": 1.0, "of_which_on_the_adsorbate_by_hirshfeld": 1.0}, "vibrations": {"about": "Harmonic and unscaled. The slab is fixed but for atoms bonded to the adsorbate (unless 6.5 or more times as heavy as their partner), so some modes are partly the slab's. The zero-point change is with all of it fixed. The adsorbed list has only modes with over 12% of their kinetic energy on the adsorbate, so it may lack the W–O stretching against the surface, in which mostly the slab's lighter atom moves. Modes against the surface are rough, and those under 100 cm⁻¹ aren't listed.", "free_per_cm": [420, 410, 390, 362, 335, 188, 169, 166, 143, 108], "adsorbed_per_cm": [392, 371, 363, 339, 293, 272, 257, 236, 209, 205, 202, 198, 187, 180, 179, 171, 163, 158, 150, 139, 129, 119], "change_of_zero_point_energy_on_adsorption_eV": 0.02}, "other_relaxed_structures": [{"binding": "Its W is bonded to 1 O of the surface; 2 of its Cl are each bonded to 1 Y of the surface.", "closest_bonds": ["adsorbate W (which had bonds to 5 Cl) to surface O (which had bonds to 3 Y), 1.83 Å", "adsorbate Cl (which had bonds to 1 W) to surface Y (which had bonds to 5 O), 2.74 Å"], "energy_from_the_same_zero_eV": -4.29}, {"binding": "Its W is bonded to 1 O of the surface; 1 of its Cl is bonded to 2 Y of the surface; 1 of its Cl is bonded to 1 Y of the surface.", "closest_bonds": ["adsorbate W (which had bonds to 5 Cl) to surface O (which had bonds to 3 Y), 1.83 Å", "adsorbate Cl (which had bonds to 1 W) to surface Y (which had bonds to 5 O), 2.91 Å"], "energy_from_the_same_zero_eV": -4.18}], "structure": {"about": "In Å, from the slab's nearest atom, with z along the outward normal.", "cell_ang": [[14.966, 0.0, 0.0], [-7.483, 12.961, 0.0], [0.0, 0.0, 29.0]], "adsorbate": ["W 0.38 0.45 1.72", "Cl 2.67 -0.27 1.31", "Cl 1.33 2.73 0.96", "Cl -1.78 1.53 1.79", "Cl -0.32 -1.54 2.56", "Cl 0.92 1.26 3.81"], "nearest_atoms_of_the_slab": ["O 0.00 0.00 0.00", "Y 1.70 1.04 -1.34", "Y -2.00 1.08 -1.09", "O -0.17 2.35 -1.59", "Y 0.02 4.62 -1.25", "Y 3.70 -2.49 -0.88", "O 2.10 -1.08 -1.83", "O 1.83 -3.33 -0.10", "O 3.60 1.96 -1.57", "O -3.74 -0.19 -0.59", "O -1.71 -2.97 -0.44", "O 2.17 5.35 -1.46", "Y 4.05 4.16 -1.31", "Y 0.27 -2.35 -1.16"]}}, "orbital_levels_from_the_vacuum_eV": {"about": "A thin slab's edges differ from a thick crystal's, and may be those of either face. An empty level within 1.2 eV of the vacuum is left out.", "r²SCAN+rVV10": {"clean_slab_over_the_whole_zone": {"highest_filled": -5.7, "lowest_empty": -2.19}, "free_adsorbate": {"highest_filled": -5.87, "lowest_empty": -5.34}, "with_the_adsorbate_on_the_mesh": {"highest_filled": -6.1, "lowest_empty": -4.87, "shares_of_those_on_the_adsorbate": [0.95, 0.82]}}, "HSE06": {"clean_slab_over_the_whole_zone": {"highest_filled": -6.37, "lowest_empty": -1.99}, "free_adsorbate": {"highest_filled": -6.64, "lowest_empty": -5.09}, "with_the_adsorbate_on_the_mesh": {"highest_filled": -6.84, "lowest_empty": -4.56, "shares_of_those_on_the_adsorbate": [0.93, 0.82]}}}, "runs_below": "They are those on the slab with its adsorbate, and any that ran out of memory. The references' had like inputs, and are left out with their warnings. The first steps were stopped after six on purpose, which the DFT code can call a failure.", "run_times": ["relaxations with a learned potential, and not DFT (126 atoms): 32 s on one shared H100.", "search for poses with the learned potential PET-MAD-S 1.6.0 and D3 (126 atoms): 988 s on 16 vCPUs (Intel Xeon).", "r²SCAN+rVV10 first steps from several poses in the DFT code, 3 runs (126 atoms): 318 to 609 s each on 16 vCPUs (AMD EPYC, Intel Xeon).", "r²SCAN+rVV10 relaxation, 2 runs (126 atoms): 271 to 298 s each on 16 vCPUs (Intel Xeon).", "r²SCAN+rVV10 forces at displaced structures, for vibrations, in the DFT code (126 atoms): 9,399 s on 16 vCPUs (Intel Xeon).", "r²SCAN+rVV10 single point, 3 runs (126 atoms): 229 to 666 s each on 16 vCPUs (Intel Xeon).", "rev-vdW-DF2 and RPBE single points (126 atoms): 253 s on 16 vCPUs (Intel Xeon).", "HSE06 single point (126 atoms): 2,582 s on 16 vCPUs (Intel Xeon).", "run in the DFT code that needed more memory: 6,032 s on 16 vCPUs (Intel Xeon).", "ωB97M-V single point (126 atoms): 2,042 s on 32 vCPUs (AMD EPYC)."]}